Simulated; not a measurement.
{"formula": "TbPd2Ge2", "space_group": "I4/mmm", "property": "vacancy", "of": {"defect": "Pd vacancy", "charge": 0}, "method": {"name": "r²SCAN supercell, relaxed in a fixed cell", "program": "our DFT code", "known_error": "In 25 pure metals the vacancy's energy was 0.3 eV from the measured one on average and up to 1.1 eV off; no alloy or metallic compound was checked, and of magnetic compounds only two oxides, whose O vacancies were 0.3 and 0.9 eV too high."}, "notes": ["It is in a supercell of 50 atoms that repeats every 9.5 Å.", "The 4f electrons of Tb are held in the core, so their moments are left out, and their number can't change beside a vacancy.", "In the compound the chemical potential of Pd is at most its element's, and wherever it is lower, the vacancy costs less by as much.", "The remaining notes are on the crystal's structure and ground state.", "Tb is calculated as trivalent, with its 4f electrons held in the core, so their moment and levels are left out. Its PAW file is pslibrary's, regenerated with an added f projector that was set by agreement with VASP."], "caution": "The crystal's structure or ground state is in some doubt; see the notes after the results.", "structure": {"cell": {"a": 4.235, "c": 10.141}, "sites": [["Tb", "2a", 0, 0, 0], ["Pd", "4d", 0, 0.5, 0.25], ["Ge", "4e", 0, 0, 0.3807]], "relaxed_in": "r²SCAN", "starting_structure": "a calculated one from the Materials Project"}, "values": {"formation_energy_with_its_atom_put_in_its_element_eV": 1.27, "the_same_with_no_atom_moved_eV": 1.52, "element_as": "fcc Pd (space group Fm-3m, ferromagnetic in r²SCAN, unlike the real metal; the moments lower that metal by about 10 meV per Pd atom)", "change_of_net_moment_without_4f_moments_muB": 0.0}, "ground_state": {"method": "r²SCAN", "program": "our DFT code", "energy_above_hull_meV_per_atom": 0, "magnetic_order_without_4f_moments": "none"}, "notes_on_the_results": {"notes": ["Relaxing moves the nearest atoms: 4 Ge by 0.20 Å inwards; 4 Pd by 0.02 Å outwards.", "A learned potential (PET-OMat) gave DFT its first guess, and found no other low minimum by pushing the atoms around this vacancy.", "The remaining notes are on the crystal's structure and ground state.", "Learned potentials relaxed some other structures of this formula and put them higher, and DFT didn't calculate them, so one may still be lower."]}, "run_times": {"this_property": ["The learned potential PET-OMat, relaxations of a supercell with a vacancy (49 atoms, 1 defect position): 19 s on 16 vCPUs (Intel Xeon).", "Our DFT code, r²SCAN relaxation in a fixed cell, 2 runs (18 k-points, 4 steps): 57 s (49 atoms) and 1.8 min (50 atoms) on 16 vCPUs (Intel Xeon).", "Our DFT code, r²SCAN single point, 5 runs: from 46 s (5 atoms, 1,750 k-points) to 6.7 min (49 atoms, 175 k-points) on 16 vCPUs (Intel Xeon), summing to 14 min.", "Our DFT code, r²SCAN single point (5 atoms, 180 k-points): 12 s on 4 vCPUs (Intel Xeon).", "Together these used 4.5 vCPU-hours.", "Its runs, timed or not, include those on the perfect crystal, but not any shared ones behind its element's energy."]}}